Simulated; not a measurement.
{"formula": "Nb2B3", "space_group": "Cmcm", "property": "dilute substitutional solute", "of": {"solute": "Zn"}, "method": {"name": "r²SCAN supercell, relaxed in a fixed cell and corrected for its strain", "program": "dft", "known_error": "In pure non-magnetic metals, plain r²SCAN missed 22 measured heats of solution by 0.13 eV on average and up to 0.5, 32 changes of volume by 0.6 Å³ and up to 3.8, with transition metals' the worst, and 18 bindings with a vacancy by 0.07 eV and up to 0.2, and all three heats at saturation were 0.3 to 0.7 eV too high; no compound was checked."}, "notes": ["One atom of Zn took the place of one of Nb or B in a supercell of 90 atoms that repeats every 9.4 Å, and the atoms were relaxed in the fixed cell. Each of five unlike sites was calculated.", "An element's sites are numbered in the order in which the structure lists them."], "values": {"replaces": "Nb", "site": ["Nb", "4c", 0, 0.7975, 0.25], "heat_of_solution_from_its_element_eV": 1.56, "chemical_potential_of_the_replaced_atom_for_that_heat_from_its_element_eV": -1.39, "heat_of_solution_at_saturation_eV": 1.56, "change_of_volume_Å3_per_solute_atom": -1.9}, "structure": {"cell": {"a": 3.308, "b": 19.487, "c": 3.128}, "sites": [["Nb", "4c", 0, 0.0689, 0.25], ["Nb", "4c", 0, 0.7975, 0.25], ["B", "4c", 0, 0.3844, 0.25], ["B", "4c", 0, 0.477, 0.25], ["B", "4c", 0, 0.6652, 0.25]], "relaxed_in": "r²SCAN", "starting_structure": "a calculated one from the Materials Project"}, "ground_state": {"method": "r²SCAN", "program": "dft", "energy_above_hull_meV_per_atom": 0, "magnetic_order": "none"}, "notes_on_the_results": {"notes": ["Its heat of solution on Nb2 is 1.56 eV, counted from hcp Zn (space group P6_3/mmc). That is for the growth of the host that favours the solute most, with a chemical potential, counted from the element at 0 K, of −1.39 eV for Nb, in equilibrium with solid Nb₅B₁₂ from our own calculations. The heat would be 2.10 eV on Nb1, 2.13 eV on B3, 2.21 eV on B2 and 2.38 eV on B1, in the growth that favours each. So those differences needn't be site preferences. The Zn prefers the site of Nb2 to that of B3 by 0.70 eV where the host is grown poorest in Nb, and the site of Nb2 to that of B3 by 0.38 eV where it is poorest in B. None of the compounds of Zn that were calculated would form first in that growth, so the heat at saturation is the same. The higher the heat at saturation, the less dissolves.", "With the Zn on Nb2, relaxing moves the nearest atoms: 7 B by 0.01 Å outwards on average. The Zn ends 0.13 Å off the site, and as nearest neighbours has 7 B at 2.44 to 2.51 Å and 4 Nb at 2.85 Å. By the cell's stress and the host's bulk modulus, each atom of Zn would shrink the crystal by 1.9 Å³, or 18% of a mean atom's volume. This state has no moments, and no run started with one on the solute.", "On Nb1 the Zn would change the volume by −0.6 Å³, and has 12 B at 2.39 to 2.53 Å. On B3 it would change the volume by +8.9 Å³, and has 2 B at 2.01 Å. On B2 it would change the volume by +9.3 Å³, and has 3 B at 1.97 Å. On B1 it would change the volume by +9.2 Å³, and has 3 B at 1.95 to 2.01 Å.", "No site between the atoms was calculated. Each cell was relaxed again after the Zn had been pushed 0.3 Å off its place, so that no symmetry could hold it. That gained no more than 0.02 eV. A lower form may still have been missed. Zero-point motion and the entropy of vibrations are left out."]}, "run_times": {"this_property": ["Choice of a supercell: 3 s on 16 vCPUs (AMD EPYC).", "r²SCAN single point, 13 runs: from 18 s (10 atoms, 1,296 k-points) to 2.7 min (90 atoms, 144 k-points) on 16 vCPUs (AMD EPYC), summing to 14 min.", "r²SCAN relaxation in a fixed cell, 15 runs (90 atoms, 16 k-points): from 26 s (5 steps) to 71 s (6 steps) on 16 vCPUs (AMD EPYC), summing to 9.9 min.", "Together these used 6.4 vCPU-hours.", "Its runs, timed or not, include those on the perfect crystal, but not any shared ones behind its elements' energies and its competing phases."]}}